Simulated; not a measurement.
{"material": "amorphous Ga₀.₉Sn₀.₁O₁.₅₅ on 4H-SiC", "family": "amorphous insulators on GaN and silicon carbide", "design": {"channel": "4H-SiC", "host": "Ga", "guest": "Sn", "share": 0.1, "nitrogen": 0}, "what": "one periodic stack of amorphous Ga₀.₉Sn₀.₁O₁.₅₅ and 4H-SiC(0001), with two interfaces", "formula": "Ga40Sn4C120H24O80Si120", "method": "Quenched from the melt with the learned potential PET-MAD, and partly relaxed in r²SCAN with the channel's inner planes held. The barriers use this stack's line-up, HSE06 edges for the channel, and dielectric-dependent PBE0 edges for the vibrating glass. The channel is two mirrored halves, whose backs are capped with hydrogen and face each other across a gap.", "check_against_measurements": {"summary": "Barriers for holes were compared with 18 photoemission values from three groups, mostly of simple oxides on GaN. A change of insulator within one group's values was 0.63 eV off, against 1.03 eV for predicting no change, but among the metal oxides alone it was hardly better than predicting no change. Barriers for electrons failed the same check (1.6 eV off, no better than no change), and oxynitrides, the interface's own dipole and the other properties are unchecked.", "properties": {"barrier for holes": {"bar": "missed, with an error in a change of 0.63 eV, where 0.5 was allowed and predicting no change gives 1.03", "least_change_taken_as_resolved": "0.65 eV"}}, "failed": {"barrier for electrons": "an error in a change of 1.63 eV, against a bar of 0.50 and 1.60 for predicting no change"}}, "known_limit": "Against 12 measured cases on GaN and SiC, ten of this method's conduction edges were within about 0.8 eV, as often high as low. MgO's was about 3 eV too low, and that of an oxide of Al and Ti 1.5 eV too high. So a change in the barrier for electrons between insulators was no better than predicting none.", "caveats": ["By our own rule, a cell is partly crystallised if its cations' strongest Bragg peak is over half a perfect crystal's. Glassy ones have 0.15 to 0.4 of it, and some lie between.", "The hybrid's gaps of these glasses can miss those of real films by about 2 eV either way. Silica's is 9.9 eV against a measured 8.9 (Afanas'ev and Stesmans, 2000), and MgO's barriers on GaN are 2.3 eV for holes and 0.1 for electrons, against a measured 1.2 and 2.8 (Supardan and colleagues, 2019)."], "quench_ps": 13.8, "partly_crystallised": false, "strongest_bragg_peak_of_the_cations": 0.175, "barriers_ev": {"electrons": -1.071, "holes": 2.272}, "r2scan_gap_at_one_k_point_ev": 1.842, "largest_force_left_ev_angstrom": 0.083, "structure_from_learned_potential": {"lattice_angstrom": [[9.228, 5.328, 0.0], [-9.228, 5.328, 0.0], [0.0, 0.0, 45.062]], "sites_fractional": [["Si", 0.0001, 0.5003, 0.6069], ["Si", 0.1684, 0.8349, 0.6075], ["Si", 0.0049, 0.0002, 0.6094], ["Si", 0.1626, 0.3325, 0.6106], ["Si", 0.3316, 0.6696, 0.6059], ["Si", 0.3345, 0.1677, 0.607], ["Si", 0.4978, 0.504, 0.6098], ["Si", 0.6655, 0.8349, 0.6076], ["Si", 0.5006, 0.0016, 0.6063], ["Si", 0.6691, 0.3343, 0.6088], ["Si", 0.834, 0.6733, 0.6103], ["Si", 0.8316, 0.1649, 0.6079], ["C", 0.1653, 0.6679, 0.5933], ["C", 0.3332, 0.0006, 0.5931], ["C", 0.1671, 0.1687, 0.5949], ["C", 0.3302, 0.4996, 0.5948], ["C", 0.5006, 0.8348, 0.5931], ["C", 0.5023, 0.3375, 0.5956], ["C", 0.6658, 0.6681, 0.5949], ["C", 0.8356, 0.9989, 0.5949], ["C", 0.6675, 0.1691, 0.5933], ["C", 0.8328, 0.5035, 0.5955], ["C", 0.0011, 0.834, 0.5943], ["C", 0.9985, 0.3325, 0.5943], ["Si", 0.1663, 0.6669, 0.5518], ["Si", 0.3329, 1.0, 0.5518], ["Si", 0.1663, 0.167, 0.5528], ["Si", 0.3325, 0.4992, 0.5527], ["Si", 0.5004, 0.8335, 0.5517], ["Si", 0.5007, 0.3344, 0.5529], ["Si", 0.6665, 0.6668, 0.5528], ["Si", 0.834, 0.9995, 0.5526], ["Si", 0.667, 0.1675, 0.552], ["Si", 0.8328, 0.5006, 0.5529], ["Si", 0.9999, 0.8334, 0.5526], ["Si", 1.0, 0.333, 0.5525], ["C", 0.1667, 0.5, 0.5384], ["C", 0.3333, 0.8333, 0.5384], ["C", 0.1667, 1.0, 0.5384], ["C", 0.3333, 0.3333, 0.5384], ["C", 0.5, 0.6667, 0.5384], ["C", 0.5, 0.1667, 0.5384], ["C", 0.6667, 0.5, 0.5384], ["C", 0.8333, 0.8333, 0.5384], ["C", 0.6667, 1.0, 0.5384], ["C", 0.8333, 0.3333, 0.5384], ["C", 0.0, 0.6667, 0.5384], ["C", 0.0, 0.1667, 0.5384], ["Si", 0.1667, 0.5, 0.4964], ["Si", 0.3333, 0.8333, 0.4964], ["Si", 0.1667, 1.0, 0.4964], ["Si", 0.3333, 0.3333, 0.4964], ["Si", 0.5, 0.6667, 0.4964], ["Si", 0.5, 0.1667, 0.4964], ["Si", 0.6667, 0.5, 0.4964], ["Si", 0.8333, 0.8333, 0.4964], ["Si", 0.6667, 1.0, 0.4964], ["Si", 0.8333, 0.3333, 0.4964], ["Si", 0.0, 0.6667, 0.4964], ["Si", 0.0, 0.1667, 0.4964], ["C", 0.1667, 0.6667, 0.4824], ["C", 0.3333, 0.0, 0.4824], ["C", 0.1667, 0.1667, 0.4824], ["C", 0.3333, 0.5, 0.4824], ["C", 0.5, 0.8333, 0.4824], ["C", 0.5, 0.3333, 0.4824], ["C", 0.6667, 0.6667, 0.4824], ["C", 0.8333, 0.0, 0.4824], ["C", 0.6667, 0.1667, 0.4824], ["C", 0.8333, 0.5, 0.4824], ["C", 0.0, 0.8333, 0.4824], ["C", 0.0, 0.3333, 0.4824], ["Si", 0.1667, 0.6667, 0.4405], ["Si", 0.3333, 0.0, 0.4405], ["Si", 0.1667, 0.1667, 0.4405], ["Si", 0.3333, 0.5, 0.4405], ["Si", 0.5, 0.8333, 0.4405], ["Si", 0.5, 0.3333, 0.4405], ["Si", 0.6667, 0.6667, 0.4405], ["Si", 0.8333, 0.0, 0.4405], ["Si", 0.6667, 0.1667, 0.4405], ["Si", 0.8333, 0.5, 0.4405], ["Si", 0.0, 0.8333, 0.4405], ["Si", 0.0, 0.3333, 0.4405], ["C", 1.0, 0.5, 0.4267], ["C", 0.1667, 0.8333, 0.4267], ["C", 0.0, 0.0, 0.4267], ["C", 0.1667, 0.3333, 0.4267], ["C", 0.3333, 0.6667, 0.4267], ["C", 0.3333, 0.1667, 0.4267], ["C", 0.5, 0.5, 0.4267], ["C", 0.6667, 0.8333, 0.4267], ["C", 0.5, 1.0, 0.4267], ["C", 0.6667, 0.3333, 0.4267], ["C", 0.8333, 0.6667, 0.4267], ["C", 0.8333, 0.1667, 0.4267], ["Si", 1.0, 0.5, 0.3846], ["Si", 0.1667, 0.8333, 0.3846], ["Si", 0.0, 0.0, 0.3846], ["Si", 0.1667, 0.3333, 0.3846], ["Si", 0.3333, 0.6667, 0.3846], ["Si", 0.3333, 0.1667, 0.3846], ["Si", 0.5, 0.5, 0.3846], ["Si", 0.6667, 0.8333, 0.3846], ["Si", 0.5, 1.0, 0.3846], ["Si", 0.6667, 0.3333, 0.3846], ["Si", 0.8333, 0.6667, 0.3846], ["Si", 0.8333, 0.1667, 0.3846], ["C", 0.1667, 0.6667, 0.3706], ["C", 0.3333, 0.0, 0.3706], ["C", 0.1667, 0.1667, 0.3706], ["C", 0.3333, 0.5, 0.3706], ["C", 0.5, 0.8333, 0.3706], ["C", 0.5, 0.3333, 0.3706], ["C", 0.6667, 0.6667, 0.3706], ["C", 0.8333, 0.0, 0.3706], ["C", 0.6667, 0.1667, 0.3706], ["C", 0.8333, 0.5, 0.3706], ["C", 0.0, 0.8333, 0.3706], ["C", 0.0, 0.3333, 0.3706], ["H", 0.1667, 0.6667, 0.3469], ["H", 0.3333, 0.0, 0.3469], ["H", 0.1667, 0.1667, 0.3469], ["H", 0.3333, 0.5, 0.3469], ["H", 0.5, 0.8333, 0.3469], ["H", 0.5, 0.3333, 0.3469], ["H", 0.6667, 0.6667, 0.3469], ["H", 0.8333, 0.0, 0.3469], ["H", 0.6667, 0.1667, 0.3469], ["H", 0.8333, 0.5, 0.3469], ["H", 0.0, 0.8333, 0.3469], ["H", 0.0, 0.3333, 0.3469], ["Si", 0.999, 0.5064, 0.998], ["Si", 0.1648, 0.8338, 0.9996], ["Si", 0.9975, 0.0037, 0.9994], ["Si", 0.1665, 0.3332, 0.9982], ["Si", 0.3341, 0.6734, 0.9986], ["Si", 0.3352, 0.1696, 0.0007], ["Si", 0.5029, 0.5033, 0.9998], ["Si", 0.666, 0.8382, 0.0008], ["Si", 0.5032, 0.0062, 0.0019], ["Si", 0.6667, 0.3385, 0.0011], ["Si", 0.8291, 0.6694, 0.0006], ["Si", 0.8346, 0.1686, 0.9993], ["C", 0.1659, 0.6687, 0.0134], ["C", 0.332, 0.0, 0.0138], ["C", 0.1666, 0.169, 0.0139], ["C", 0.3329, 0.5032, 0.0119], ["C", 0.4986, 0.8367, 0.0145], ["C", 0.5005, 0.3367, 0.015], ["C", 0.6655, 0.6703, 0.0144], ["C", 0.8329, 0.004, 0.0146], ["C", 0.67, 0.1714, 0.0143], ["C", 0.8343, 0.5047, 0.0141], ["C", 0.9995, 0.836, 0.013], ["C", 0.0011, 0.3378, 0.0118], ["Si", 0.1664, 0.6667, 0.0554], ["Si", 0.3326, 0.9995, 0.0559], ["Si", 0.1665, 0.1673, 0.0556], ["Si", 0.3329, 0.5003, 0.0549], ["Si", 0.4994, 0.8335, 0.056], ["Si", 0.5, 0.3341, 0.0561], ["Si", 0.6664, 0.667, 0.056], ["Si", 0.8334, 0.001, 0.0559], ["Si", 0.6676, 0.1673, 0.0561], ["Si", 0.8339, 0.501, 0.0558], ["Si", 0.0001, 0.8338, 0.0555], ["Si", 0.0004, 0.3343, 0.0549], ["C", 0.1667, 0.5, 0.0697], ["C", 0.3333, 0.8333, 0.0697], ["C", 0.1667, 1.0, 0.0697], ["C", 0.3333, 0.3333, 0.0697], ["C", 0.5, 0.6667, 0.0697], ["C", 0.5, 0.1667, 0.0697], ["C", 0.6667, 0.5, 0.0697], ["C", 0.8333, 0.8333, 0.0697], ["C", 0.6667, 1.0, 0.0697], ["C", 0.8333, 0.3333, 0.0697], ["C", 0.0, 0.6667, 0.0697], ["C", 0.0, 0.1667, 0.0697], ["Si", 0.1667, 0.5, 0.1117], ["Si", 0.3333, 0.8333, 0.1117], ["Si", 0.1667, 1.0, 0.1117], ["Si", 0.3333, 0.3333, 0.1117], ["Si", 0.5, 0.6667, 0.1117], ["Si", 0.5, 0.1667, 0.1117], ["Si", 0.6667, 0.5, 0.1117], ["Si", 0.8333, 0.8333, 0.1117], ["Si", 0.6667, 1.0, 0.1117], ["Si", 0.8333, 0.3333, 0.1117], ["Si", 0.0, 0.6667, 0.1117], ["Si", 0.0, 0.1667, 0.1117], ["C", 0.1667, 0.6667, 0.1257], ["C", 0.3333, 0.0, 0.1257], ["C", 0.1667, 0.1667, 0.1257], ["C", 0.3333, 0.5, 0.1257], ["C", 0.5, 0.8333, 0.1257], ["C", 0.5, 0.3333, 0.1257], ["C", 0.6667, 0.6667, 0.1257], ["C", 0.8333, 0.0, 0.1257], ["C", 0.6667, 0.1667, 0.1257], ["C", 0.8333, 0.5, 0.1257], ["C", 0.0, 0.8333, 0.1257], ["C", 0.0, 0.3333, 0.1257], ["Si", 0.1667, 0.6667, 0.1676], ["Si", 0.3333, 0.0, 0.1676], ["Si", 0.1667, 0.1667, 0.1676], ["Si", 0.3333, 0.5, 0.1676], ["Si", 0.5, 0.8333, 0.1676], ["Si", 0.5, 0.3333, 0.1676], ["Si", 0.6667, 0.6667, 0.1676], ["Si", 0.8333, 0.0, 0.1676], ["Si", 0.6667, 0.1667, 0.1676], ["Si", 0.8333, 0.5, 0.1676], ["Si", 0.0, 0.8333, 0.1676], ["Si", 0.0, 0.3333, 0.1676], ["C", 1.0, 0.5, 0.1815], ["C", 0.1667, 0.8333, 0.1815], ["C", 0.0, 0.0, 0.1815], ["C", 0.1667, 0.3333, 0.1815], ["C", 0.3333, 0.6667, 0.1815], ["C", 0.3333, 0.1667, 0.1815], ["C", 0.5, 0.5, 0.1815], ["C", 0.6667, 0.8333, 0.1815], ["C", 0.5, 1.0, 0.1815], ["C", 0.6667, 0.3333, 0.1815], ["C", 0.8333, 0.6667, 0.1815], ["C", 0.8333, 0.1667, 0.1815], ["Si", 1.0, 0.5, 0.2235], ["Si", 0.1667, 0.8333, 0.2235], ["Si", 0.0, 0.0, 0.2235], ["Si", 0.1667, 0.3333, 0.2235], ["Si", 0.3333, 0.6667, 0.2235], ["Si", 0.3333, 0.1667, 0.2235], ["Si", 0.5, 0.5, 0.2235], ["Si", 0.6667, 0.8333, 0.2235], ["Si", 0.5, 1.0, 0.2235], ["Si", 0.6667, 0.3333, 0.2235], ["Si", 0.8333, 0.6667, 0.2235], ["Si", 0.8333, 0.1667, 0.2235], ["C", 0.1667, 0.6667, 0.2375], ["C", 0.3333, 0.0, 0.2375], ["C", 0.1667, 0.1667, 0.2375], ["C", 0.3333, 0.5, 0.2375], ["C", 0.5, 0.8333, 0.2375], ["C", 0.5, 0.3333, 0.2375], ["C", 0.6667, 0.6667, 0.2375], ["C", 0.8333, 0.0, 0.2375], ["C", 0.6667, 0.1667, 0.2375], ["C", 0.8333, 0.5, 0.2375], ["C", 0.0, 0.8333, 0.2375], ["C", 0.0, 0.3333, 0.2375], ["H", 0.1667, 0.6667, 0.2612], ["H", 0.3333, 0.0, 0.2612], ["H", 0.1667, 0.1667, 0.2612], ["H", 0.3333, 0.5, 0.2612], ["H", 0.5, 0.8333, 0.2612], ["H", 0.5, 0.3333, 0.2612], ["H", 0.6667, 0.6667, 0.2612], ["H", 0.8333, 0.0, 0.2612], ["H", 0.6667, 0.1667, 0.2612], ["H", 0.8333, 0.5, 0.2612], ["H", 0.0, 0.8333, 0.2612], ["H", 0.0, 0.3333, 0.2612], ["O", 0.5664, 0.164, 0.7426], ["O", 0.8032, 0.1194, 0.7419], ["O", 0.0559, 0.9021, 0.6963], ["Ga", 0.7636, 0.542, 0.7258], ["O", 0.6615, 0.2009, 0.9068], ["Ga", 0.7381, 0.5786, 0.8382], ["O", 0.3092, 0.1668, 0.8668], ["O", 0.8245, 0.1542, 0.6435], ["O", 0.2122, 0.6499, 0.7557], ["O", 0.6335, 0.9337, 0.803], ["Ga", 0.8639, 0.4424, 0.6732], ["O", 0.8987, 0.6941, 0.8102], ["O", 0.1618, 0.8229, 0.9618], ["O", 0.4273, 0.2922, 0.812], ["O", 0.8303, 0.9666, 0.6923], ["Ga", 0.3192, 0.662, 0.7221], ["O", 0.3651, 0.0882, 0.6925], ["O", 0.1531, 0.3236, 0.6463], ["O", 0.3382, 0.6929, 0.9623], ["O", 0.3289, 0.9762, 0.9078], ["O", 0.9984, 0.624, 0.6903], ["O", 0.3174, 0.4359, 0.8531], ["O", 0.5059, 0.7534, 0.6987], ["Ga", 0.6002, 0.0618, 0.8278], ["O", 0.8314, 0.1692, 0.9618], ["O", 0.8252, 0.4542, 0.8479], ["O", 0.1752, 0.8964, 0.8545], ["Ga", 0.927, 0.1344, 0.8718], ["Ga", 0.4094, 0.3607, 0.8745], ["Ga", 0.6824, 0.1962, 0.9463], ["Ga", 0.5808, 0.7387, 0.7993], ["Ga", 0.7068, 0.008, 0.6686], ["O", 0.6746, 0.327, 0.6462], ["Ga", 0.8851, 0.5775, 0.7805], ["O", 0.461, 0.9047, 0.8532], ["Ga", 0.5047, 0.0327, 0.8862], ["O", 0.3838, 0.6236, 0.8045], ["O", 0.345, 0.1702, 0.9652], ["Ga", 0.9452, 0.0804, 0.7246], ["Ga", 0.2606, 0.7775, 0.8507], ["O", 0.1377, 0.0189, 0.808], ["O", 0.7793, 0.5119, 0.9137], ["O", 0.3304, 0.6838, 0.6424], ["O", 0.9487, 0.4495, 0.7863], ["Sn", 0.1667, 0.5295, 0.7934], ["Ga", 0.3095, 0.85, 0.7784], ["Ga", 0.0051, 0.8687, 0.8335], ["Ga", 0.3129, 0.2896, 0.9419], ["Ga", 0.6953, 0.3518, 0.8787], ["O", 0.6883, 0.2249, 0.8012], ["Ga", 0.3159, 0.0983, 0.8296], ["O", 0.2182, 0.3704, 0.7833], ["O", 0.8336, 0.6863, 0.6463], ["O", 0.0059, 0.0106, 0.8669], ["Ga", 0.6548, 0.9717, 0.7625], ["O", 0.2174, 0.5435, 0.6898], ["O", 0.9356, 0.6696, 0.7447], ["Ga", 0.2729, 0.346, 0.7454], ["O", 0.0103, 0.5079, 0.6432], ["O", 0.9893, 0.9996, 0.7539], ["O", 0.5598, 0.1745, 0.8564], ["Ga", 0.1777, 0.0139, 0.8919], ["O", 0.8077, 0.1542, 0.8451], ["O", 0.658, 0.8405, 0.9657], ["Ga", 0.7403, 0.2266, 0.7191], ["O", 0.5069, 0.005, 0.6422], ["O", 0.5135, 0.0233, 0.9649], ["O", 0.1653, 0.1491, 0.9177], ["Ga", 0.1631, 0.0441, 0.7672], ["Ga", 0.0913, 0.7755, 0.72], ["Ga", 0.5156, 0.1565, 0.6648], ["O", 0.0216, 0.9914, 0.6457], ["O", 0.0697, 0.4153, 0.8312], ["Ga", 0.6648, 0.8694, 0.9272], ["O", 0.6028, 0.4551, 0.8667], ["Ga", 0.0957, 0.3494, 0.683], ["O", 0.0154, 0.8239, 0.9094], ["O", 0.2731, 0.8035, 0.7032], ["O", 0.8438, 0.0124, 0.9094], ["Ga", 0.1951, 0.0039, 0.6669], ["O", 0.6863, 0.7208, 0.9118], ["O", 0.2076, 0.7313, 0.8104], ["O", 0.4027, 0.5346, 0.734], ["O", 0.4466, 0.4003, 0.914], ["O", 0.596, 0.586, 0.8135], ["O", 0.3341, 0.2158, 0.7552], ["Sn", 0.9588, 0.6548, 0.937], ["O", 0.1784, 0.8362, 0.6444], ["Ga", 0.8638, 0.8393, 0.8919], ["O", 0.8173, 0.6665, 0.9641], ["Ga", 0.4143, 0.9967, 0.7216], ["O", 0.613, 0.0804, 0.6925], ["Ga", 0.867, 0.3368, 0.8234], ["O", 0.7212, 0.3844, 0.7035], ["O", 0.3421, 0.1579, 0.6432], ["Ga", 0.6301, 0.5409, 0.9307], ["Sn", 0.5347, 0.2533, 0.7787], ["O", 0.4914, 0.5198, 0.6459], ["O", 0.6571, 0.7926, 0.76], ["O", 0.6502, 0.834, 0.645], ["O", 0.6691, 0.3379, 0.9651], ["Ga", 0.5917, 0.6872, 0.7261], ["Ga", 0.1701, 0.674, 0.6679], ["O", 0.4087, 0.0352, 0.8006], ["Ga", 0.8774, 0.8268, 0.6757], ["O", 0.2239, 0.9189, 0.7501], ["Ga", 0.4753, 0.6662, 0.6624], ["O", 0.5195, 0.8961, 0.9134], ["O", 0.982, 0.0048, 0.9641], ["O", 0.726, 0.6674, 0.7046], ["O", 0.4611, 0.8874, 0.7498], ["O", 0.91, 0.3113, 0.6928], ["O", 0.9967, 0.5192, 0.9613], ["O", 0.8262, 0.7611, 0.8549], ["O", 0.0402, 0.3006, 0.8925], ["O", 0.5055, 0.4963, 0.9638], ["Ga", 0.1586, 0.4554, 0.8683], ["O", 0.2043, 0.6379, 0.8789], ["Ga", 0.385, 0.4468, 0.8134], ["Ga", 0.0047, 0.1431, 0.9367], ["Sn", 0.351, 0.8603, 0.9401], ["O", 0.1634, 0.3156, 0.9611], ["O", 0.1229, 0.255, 0.7159], ["O", 0.6882, 0.4626, 0.7642]]}, "structure_after_r2scan": {"lattice_angstrom": [[9.228, 5.328, 0.0], [-9.228, 5.328, 0.0], [0.0, 0.0, 45.062]], "sites_fractional": [["Si", 0.9996, 0.4974, 0.6069], ["Si", 0.1679, 0.832, 0.6075], ["Si", 0.0049, 0.9978, 0.6094], ["Si", 0.1627, 0.3298, 0.6103], ["Si", 0.3311, 0.6671, 0.606], ["Si", 0.3345, 0.1656, 0.6072], ["Si", 0.4978, 0.5014, 0.6095], ["Si", 0.6649, 0.8324, 0.6073], ["Si", 0.5004, 0.9992, 0.6062], ["Si", 0.6689, 0.3319, 0.6089], ["Si", 0.8335, 0.6706, 0.6101], ["Si", 0.8316, 0.1627, 0.6079], ["C", 0.1649, 0.6653, 0.5935], ["C", 0.3328, 0.9985, 0.5933], ["C", 0.1674, 0.1665, 0.595], ["C", 0.3301, 0.4976, 0.5948], ["C", 0.4998, 0.8324, 0.5931], ["C", 0.502, 0.3351, 0.5957], ["C", 0.6657, 0.666, 0.5948], ["C", 0.8355, 0.9969, 0.595], ["C", 0.6674, 0.1669, 0.5934], ["C", 0.8326, 0.5012, 0.5957], ["C", 0.0009, 0.8318, 0.5944], ["C", 0.9983, 0.3303, 0.5944], ["Si", 0.1662, 0.6665, 0.5518], ["Si", 0.3328, 0.9995, 0.5519], ["Si", 0.1664, 0.1665, 0.5528], ["Si", 0.3324, 0.499, 0.5527], ["Si", 0.5002, 0.8331, 0.5517], ["Si", 0.5006, 0.334, 0.5529], ["Si", 0.6666, 0.6665, 0.5527], ["Si", 0.8341, 0.9991, 0.5526], ["Si", 0.667, 0.1672, 0.5521], ["Si", 0.8327, 0.5002, 0.5528], ["Si", 0.9999, 0.833, 0.5525], ["Si", 0.9998, 0.3325, 0.5525], ["C", 0.1667, 0.5, 0.5384], ["C", 0.3333, 0.8333, 0.5384], ["C", 0.1667, 1.0, 0.5384], ["C", 0.3333, 0.3333, 0.5384], ["C", 0.5, 0.6667, 0.5384], ["C", 0.5, 0.1667, 0.5384], ["C", 0.6667, 0.5, 0.5384], ["C", 0.8333, 0.8333, 0.5384], ["C", 0.6667, 1.0, 0.5384], ["C", 0.8333, 0.3333, 0.5384], ["C", 0.0, 0.6667, 0.5384], ["C", 0.0, 0.1667, 0.5384], ["Si", 0.1667, 0.5, 0.4964], ["Si", 0.3333, 0.8333, 0.4964], ["Si", 0.1667, 1.0, 0.4964], ["Si", 0.3333, 0.3333, 0.4964], ["Si", 0.5, 0.6667, 0.4964], ["Si", 0.5, 0.1667, 0.4964], ["Si", 0.6667, 0.5, 0.4964], ["Si", 0.8333, 0.8333, 0.4964], ["Si", 0.6667, 1.0, 0.4964], ["Si", 0.8333, 0.3333, 0.4964], ["Si", 0.0, 0.6667, 0.4964], ["Si", 0.0, 0.1667, 0.4964], ["C", 0.1667, 0.6667, 0.4824], ["C", 0.3333, 0.0, 0.4824], ["C", 0.1667, 0.1667, 0.4824], ["C", 0.3333, 0.5, 0.4824], ["C", 0.5, 0.8333, 0.4824], ["C", 0.5, 0.3333, 0.4824], ["C", 0.6667, 0.6667, 0.4824], ["C", 0.8333, 0.0, 0.4824], ["C", 0.6667, 0.1667, 0.4824], ["C", 0.8333, 0.5, 0.4824], ["C", 0.0, 0.8333, 0.4824], ["C", 0.0, 0.3333, 0.4824], ["Si", 0.1667, 0.6667, 0.4405], ["Si", 0.3333, 0.0, 0.4405], ["Si", 0.1667, 0.1667, 0.4405], ["Si", 0.3333, 0.5, 0.4405], ["Si", 0.5, 0.8333, 0.4405], ["Si", 0.5, 0.3333, 0.4405], ["Si", 0.6667, 0.6667, 0.4405], ["Si", 0.8333, 0.0, 0.4405], ["Si", 0.6667, 0.1667, 0.4405], ["Si", 0.8333, 0.5, 0.4405], ["Si", 0.0, 0.8333, 0.4405], ["Si", 0.0, 0.3333, 0.4405], ["C", 1.0, 0.5, 0.4267], ["C", 0.1667, 0.8333, 0.4267], ["C", 0.0, 0.0, 0.4267], ["C", 0.1667, 0.3333, 0.4267], ["C", 0.3333, 0.6667, 0.4267], ["C", 0.3333, 0.1667, 0.4267], ["C", 0.5, 0.5, 0.4267], ["C", 0.6667, 0.8333, 0.4267], ["C", 0.5, 1.0, 0.4267], ["C", 0.6667, 0.3333, 0.4267], ["C", 0.8333, 0.6667, 0.4267], ["C", 0.8333, 0.1667, 0.4267], ["Si", 1.0, 0.5, 0.3846], ["Si", 0.1667, 0.8333, 0.3846], ["Si", 0.0, 0.0, 0.3846], ["Si", 0.1667, 0.3333, 0.3846], ["Si", 0.3333, 0.6667, 0.3846], ["Si", 0.3333, 0.1667, 0.3846], ["Si", 0.5, 0.5, 0.3846], ["Si", 0.6667, 0.8333, 0.3846], ["Si", 0.5, 1.0, 0.3846], ["Si", 0.6667, 0.3333, 0.3846], ["Si", 0.8333, 0.6667, 0.3846], ["Si", 0.8333, 0.1667, 0.3846], ["C", 0.1667, 0.6667, 0.3706], ["C", 0.3333, 0.0, 0.3706], ["C", 0.1667, 0.1667, 0.3706], ["C", 0.3333, 0.5, 0.3706], ["C", 0.5, 0.8333, 0.3706], ["C", 0.5, 0.3333, 0.3706], ["C", 0.6667, 0.6667, 0.3706], ["C", 0.8333, 0.0, 0.3706], ["C", 0.6667, 0.1667, 0.3706], ["C", 0.8333, 0.5, 0.3706], ["C", 0.0, 0.8333, 0.3706], ["C", 0.0, 0.3333, 0.3706], ["H", 0.1667, 0.6667, 0.3469], ["H", 0.3333, 0.0, 0.3469], ["H", 0.1667, 0.1667, 0.3469], ["H", 0.3333, 0.5, 0.3469], ["H", 0.5, 0.8333, 0.3469], ["H", 0.5, 0.3333, 0.3469], ["H", 0.6667, 0.6667, 0.3469], ["H", 0.8333, 0.0, 0.3469], ["H", 0.6667, 0.1667, 0.3469], ["H", 0.8333, 0.5, 0.3469], ["H", 0.0, 0.8333, 0.3469], ["H", 0.0, 0.3333, 0.3469], ["Si", 0.9993, 0.5039, 0.9985], ["Si", 0.1649, 0.8318, 0.9999], ["Si", 0.9976, 0.0015, 0.9995], ["Si", 0.1665, 0.3311, 0.9982], ["Si", 0.3337, 0.6705, 0.9991], ["Si", 0.3349, 0.1672, 0.0009], ["Si", 0.5021, 0.501, 0.9998], ["Si", 0.6659, 0.8359, 0.0008], ["Si", 0.5029, 0.0042, 0.0022], ["Si", 0.6662, 0.3367, 0.0011], ["Si", 0.829, 0.6674, 0.0007], ["Si", 0.8345, 0.1667, 0.9995], ["C", 0.166, 0.6667, 0.0137], ["C", 0.3321, 0.9983, 0.0139], ["C", 0.1664, 0.167, 0.0139], ["C", 0.3326, 0.5009, 0.0119], ["C", 0.499, 0.8351, 0.0145], ["C", 0.5002, 0.3349, 0.0149], ["C", 0.6653, 0.6683, 0.0143], ["C", 0.833, 0.0019, 0.0144], ["C", 0.6697, 0.1699, 0.0143], ["C", 0.8339, 0.5027, 0.0141], ["C", 0.9993, 0.834, 0.0129], ["C", 0.0013, 0.3357, 0.0118], ["Si", 0.1664, 0.6664, 0.0556], ["Si", 0.3325, 0.9991, 0.056], ["Si", 0.1665, 0.1669, 0.0556], ["Si", 0.3328, 0.4999, 0.055], ["Si", 0.4995, 0.8333, 0.0561], ["Si", 0.5001, 0.3338, 0.0562], ["Si", 0.6663, 0.6666, 0.056], ["Si", 0.8333, 0.0006, 0.0559], ["Si", 0.6676, 0.1671, 0.0561], ["Si", 0.8336, 0.5006, 0.0558], ["Si", 0.0, 0.8334, 0.0555], ["Si", 0.0005, 0.3338, 0.055], ["C", 0.1667, 0.5, 0.0697], ["C", 0.3333, 0.8333, 0.0697], ["C", 0.1667, 1.0, 0.0697], ["C", 0.3333, 0.3333, 0.0697], ["C", 0.5, 0.6667, 0.0697], ["C", 0.5, 0.1667, 0.0697], ["C", 0.6667, 0.5, 0.0697], ["C", 0.8333, 0.8333, 0.0697], ["C", 0.6667, 1.0, 0.0697], ["C", 0.8333, 0.3333, 0.0697], ["C", 0.0, 0.6667, 0.0697], ["C", 0.0, 0.1667, 0.0697], ["Si", 0.1667, 0.5, 0.1117], ["Si", 0.3333, 0.8333, 0.1117], ["Si", 0.1667, 1.0, 0.1117], ["Si", 0.3333, 0.3333, 0.1117], ["Si", 0.5, 0.6667, 0.1117], ["Si", 0.5, 0.1667, 0.1117], ["Si", 0.6667, 0.5, 0.1117], ["Si", 0.8333, 0.8333, 0.1117], ["Si", 0.6667, 1.0, 0.1117], ["Si", 0.8333, 0.3333, 0.1117], ["Si", 0.0, 0.6667, 0.1117], ["Si", 0.0, 0.1667, 0.1117], ["C", 0.1667, 0.6667, 0.1257], ["C", 0.3333, 0.0, 0.1257], ["C", 0.1667, 0.1667, 0.1257], ["C", 0.3333, 0.5, 0.1257], ["C", 0.5, 0.8333, 0.1257], ["C", 0.5, 0.3333, 0.1257], ["C", 0.6667, 0.6667, 0.1257], ["C", 0.8333, 0.0, 0.1257], ["C", 0.6667, 0.1667, 0.1257], ["C", 0.8333, 0.5, 0.1257], ["C", 0.0, 0.8333, 0.1257], ["C", 0.0, 0.3333, 0.1257], ["Si", 0.1667, 0.6667, 0.1676], ["Si", 0.3333, 0.0, 0.1676], ["Si", 0.1667, 0.1667, 0.1676], ["Si", 0.3333, 0.5, 0.1676], ["Si", 0.5, 0.8333, 0.1676], ["Si", 0.5, 0.3333, 0.1676], ["Si", 0.6667, 0.6667, 0.1676], ["Si", 0.8333, 0.0, 0.1676], ["Si", 0.6667, 0.1667, 0.1676], ["Si", 0.8333, 0.5, 0.1676], ["Si", 0.0, 0.8333, 0.1676], ["Si", 0.0, 0.3333, 0.1676], ["C", 1.0, 0.5, 0.1815], ["C", 0.1667, 0.8333, 0.1815], ["C", 0.0, 0.0, 0.1815], ["C", 0.1667, 0.3333, 0.1815], ["C", 0.3333, 0.6667, 0.1815], ["C", 0.3333, 0.1667, 0.1815], ["C", 0.5, 0.5, 0.1815], ["C", 0.6667, 0.8333, 0.1815], ["C", 0.5, 1.0, 0.1815], ["C", 0.6667, 0.3333, 0.1815], ["C", 0.8333, 0.6667, 0.1815], ["C", 0.8333, 0.1667, 0.1815], ["Si", 1.0, 0.5, 0.2235], ["Si", 0.1667, 0.8333, 0.2235], ["Si", 0.0, 0.0, 0.2235], ["Si", 0.1667, 0.3333, 0.2235], ["Si", 0.3333, 0.6667, 0.2235], ["Si", 0.3333, 0.1667, 0.2235], ["Si", 0.5, 0.5, 0.2235], ["Si", 0.6667, 0.8333, 0.2235], ["Si", 0.5, 1.0, 0.2235], ["Si", 0.6667, 0.3333, 0.2235], ["Si", 0.8333, 0.6667, 0.2235], ["Si", 0.8333, 0.1667, 0.2235], ["C", 0.1667, 0.6667, 0.2375], ["C", 0.3333, 0.0, 0.2375], ["C", 0.1667, 0.1667, 0.2375], ["C", 0.3333, 0.5, 0.2375], ["C", 0.5, 0.8333, 0.2375], ["C", 0.5, 0.3333, 0.2375], ["C", 0.6667, 0.6667, 0.2375], ["C", 0.8333, 0.0, 0.2375], ["C", 0.6667, 0.1667, 0.2375], ["C", 0.8333, 0.5, 0.2375], ["C", 0.0, 0.8333, 0.2375], ["C", 0.0, 0.3333, 0.2375], ["H", 0.1667, 0.6667, 0.2612], ["H", 0.3333, 0.0, 0.2612], ["H", 0.1667, 0.1667, 0.2612], ["H", 0.3333, 0.5, 0.2612], ["H", 0.5, 0.8333, 0.2612], ["H", 0.5, 0.3333, 0.2612], ["H", 0.6667, 0.6667, 0.2612], ["H", 0.8333, 0.0, 0.2612], ["H", 0.6667, 0.1667, 0.2612], ["H", 0.8333, 0.5, 0.2612], ["H", 0.0, 0.8333, 0.2612], ["H", 0.0, 0.3333, 0.2612], ["O", 0.5659, 0.1519, 0.7426], ["O", 0.8026, 0.1061, 0.7419], ["O", 0.0564, 0.8948, 0.6964], ["Ga", 0.7653, 0.5312, 0.7261], ["O", 0.6618, 0.1919, 0.9074], ["Ga", 0.7407, 0.5646, 0.8383], ["O", 0.3114, 0.1533, 0.8669], ["O", 0.8253, 0.1517, 0.6436], ["O", 0.2155, 0.6362, 0.7559], ["O", 0.6339, 0.9188, 0.8029], ["Ga", 0.862, 0.4325, 0.6731], ["O", 0.9022, 0.6786, 0.8105], ["O", 0.1633, 0.8203, 0.962], ["O", 0.4278, 0.2775, 0.8121], ["O", 0.8297, 0.9585, 0.6919], ["Ga", 0.3167, 0.6477, 0.7217], ["O", 0.3645, 0.0774, 0.6926], ["O", 0.1533, 0.3178, 0.6461], ["O", 0.3369, 0.6871, 0.9626], ["O", 0.3301, 0.9663, 0.9078], ["O", 0.9951, 0.6159, 0.6901], ["O", 0.3197, 0.4208, 0.8536], ["O", 0.5032, 0.7399, 0.699], ["Ga", 0.6047, 0.0477, 0.8283], ["O", 0.8311, 0.1672, 0.962], ["O", 0.8278, 0.4391, 0.8478], ["O", 0.1779, 0.883, 0.8544], ["Ga", 0.9298, 0.1214, 0.872], ["Ga", 0.4129, 0.3468, 0.875], ["Ga", 0.6818, 0.1926, 0.947], ["Ga", 0.5817, 0.7238, 0.7992], ["Ga", 0.7076, 0.003, 0.6679], ["O", 0.6747, 0.3225, 0.6465], ["Ga", 0.8873, 0.5622, 0.7806], ["O", 0.4636, 0.8918, 0.8534], ["Ga", 0.5058, 0.0207, 0.8865], ["O", 0.3855, 0.6083, 0.8053], ["O", 0.3444, 0.1655, 0.9654], ["Ga", 0.9449, 0.0684, 0.7244], ["Ga", 0.2642, 0.7648, 0.8505], ["O", 0.1363, 0.0042, 0.8081], ["O", 0.784, 0.5069, 0.914], ["O", 0.3301, 0.6797, 0.6427], ["O", 0.9519, 0.4349, 0.7864], ["Sn", 0.17, 0.5161, 0.7935], ["Ga", 0.3101, 0.8373, 0.778], ["Ga", 0.0072, 0.8528, 0.8338], ["Ga", 0.3166, 0.2874, 0.9424], ["Ga", 0.6977, 0.3386, 0.8787], ["O", 0.6899, 0.2101, 0.8014], ["Ga", 0.3147, 0.0828, 0.8297], ["O", 0.2205, 0.3575, 0.7831], ["O", 0.8328, 0.6822, 0.6462], ["O", 0.0082, 0.9976, 0.8671], ["Ga", 0.6552, 0.9572, 0.7624], ["O", 0.212, 0.5326, 0.6897], ["O", 0.9382, 0.6554, 0.7451], ["Ga", 0.2716, 0.3307, 0.745], ["O", 0.0094, 0.5021, 0.6434], ["O", 0.9891, 0.9886, 0.754], ["O", 0.5637, 0.1609, 0.8565], ["Ga", 0.1794, 0.0044, 0.8926], ["O", 0.8108, 0.1397, 0.8449], ["O", 0.6576, 0.8359, 0.9656], ["Ga", 0.7404, 0.2151, 0.7192], ["O", 0.5075, 0.0015, 0.6422], ["O", 0.5128, 0.02, 0.9649], ["O", 0.1702, 0.1446, 0.9175], ["Ga", 0.1621, 0.03, 0.7673], ["Ga", 0.0902, 0.7662, 0.7197], ["Ga", 0.5141, 0.1511, 0.6645], ["O", 0.0224, 0.9875, 0.6459], ["O", 0.0728, 0.4008, 0.8313], ["Ga", 0.6671, 0.8613, 0.9272], ["O", 0.6049, 0.4396, 0.8663], ["Ga", 0.0941, 0.3386, 0.6826], ["O", 0.0174, 0.8169, 0.9099], ["O", 0.2715, 0.7914, 0.7034], ["O", 0.846, 0.0037, 0.9093], ["Ga", 0.1952, 0.9979, 0.6666], ["O", 0.6873, 0.7116, 0.912], ["O", 0.2118, 0.7187, 0.8102], ["O", 0.4008, 0.5185, 0.7335], ["O", 0.4532, 0.3896, 0.9141], ["O", 0.5987, 0.5725, 0.8137], ["O", 0.3327, 0.2015, 0.7554], ["Sn", 0.9611, 0.6491, 0.9378], ["O", 0.1777, 0.8305, 0.6446], ["Ga", 0.8646, 0.8277, 0.8921], ["O", 0.8173, 0.6617, 0.9639], ["Ga", 0.4168, 0.985, 0.7209], ["O", 0.6116, 0.0696, 0.6927], ["Ga", 0.8703, 0.3224, 0.8234], ["O", 0.7213, 0.3733, 0.704], ["O", 0.3426, 0.1544, 0.6436], ["Ga", 0.634, 0.5328, 0.9317], ["Sn", 0.5354, 0.238, 0.7791], ["O", 0.4922, 0.5153, 0.6457], ["O", 0.6534, 0.7767, 0.7597], ["O", 0.6488, 0.8294, 0.6449], ["O", 0.6682, 0.3355, 0.965], ["Ga", 0.5887, 0.6712, 0.7256], ["Ga", 0.1674, 0.6653, 0.6676], ["O", 0.4081, 0.0222, 0.8005], ["Ga", 0.8799, 0.822, 0.6751], ["O", 0.2224, 0.9052, 0.7502], ["Ga", 0.4754, 0.6609, 0.6618], ["O", 0.5202, 0.8862, 0.9137], ["O", 0.9839, 0.0008, 0.964], ["O", 0.7284, 0.6575, 0.7053], ["O", 0.4623, 0.877, 0.7498], ["O", 0.91, 0.3032, 0.6932], ["O", 0.9977, 0.5143, 0.9618], ["O", 0.8298, 0.7456, 0.8555], ["O", 0.0409, 0.2887, 0.8926], ["O", 0.5033, 0.4916, 0.9637], ["Ga", 0.162, 0.4422, 0.8684], ["O", 0.2075, 0.6248, 0.8785], ["Ga", 0.3871, 0.4322, 0.8139], ["Ga", 0.0094, 0.1384, 0.9366], ["Sn", 0.3535, 0.8551, 0.9409], ["O", 0.1651, 0.3125, 0.9609], ["O", 0.1212, 0.2434, 0.7157], ["O", 0.6909, 0.4474, 0.7648]]}, "definitions": "The barrier for holes is the channel's valence edge less the insulator's, and that for electrons is the insulator's conduction edge less the channel's. By our own rule, the glass's valence edge passes over one filled level for every 20 anions, which in oxides usually puts it 0.2 to 0.7 eV under the highest, and with nitrogen can put it further. Its conduction edge passes over up to as many empty levels that are spread over fewer than ten atoms.", "run_times": ["r²SCAN and HSE06 on the channel's crystal (8 atoms): 8 s on 16 vCPUs (Intel Xeon).", "melt, quench and vibrations of the glass with PET-MAD, 6 runs (125 atoms): 1,411 to 2,891 s each on 4 vCPUs (AMD EPYC, Intel Xeon).", "r²SCAN relaxation of the glass in the DFT code, 6 runs (125 atoms): 175 to 700 s each on 16 vCPUs (Intel Xeon).", "levels of the glass in the DFT code, once with HSE06 and twice with dielectric-dependent PBE0, 6 runs (125 atoms): 685 to 1,066 s each on 16 vCPUs (Intel Xeon).", "melt and quench of the insulator on the channel with PET-MAD, 10 runs (292 atoms): 824 to 1,701 s each on 16 vCPUs (AMD EPYC, Intel Xeon).", "r²SCAN relaxation of the stack in the DFT code, 10 runs (388 atoms): 223 to 685 s each on 16 vCPUs (Intel Xeon)."]}